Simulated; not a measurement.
{"formula": "SrNi2B2", "space_group": "Cmcm", "property": "surface energy and work function", "of": {"face": "(1 1 0)", "termination": "2 B, with SrNi2 at 0.45 Å beneath it as cut"}, "method": {"name": "r²SCAN on a slab", "program": "dft", "known_error": "In our r²SCAN tests, work functions were 0.2 eV too low on average and up to 0.7 (37 faces of 16 crystals), and five elements' mean surface energies within 21% of measurement; compounds' are untested."}, "notes": ["The slab has no spin, so any moment that Ni would take up at the face is left out.", "The surface stress is rough: in our test on one face of a metal, it went from 0.8 to 1.9 N/m with the mesh and the thickness.", "The slab is bare and stoichiometric. A learned potential (PET-OMat) chose its cut and starting positions, from which r²SCAN relaxed it. A reconstruction may have been missed, and no other thickness was tried."], "caution": "Some of these results are doubtful; see the notes after them.", "values": {"surface_energy_J_per_m2": 1.74, "work_function_eV": 3.8, "tensile_surface_stress_averaged_over_directions_N_per_m": 1.3, "outer_atoms_move_out_from_slab_middle_A": {"B": -0.11}}, "structure": {"cell": {"a": 6.135, "b": 4.741, "c": 10.312}, "sites": [["Sr", "4c", 0, 0.208, 0.25], ["Ni", "8e", 0.2041, 0, 0], ["B", "8f", 0, 0.3243, 0.5235]], "relaxed_in": "r²SCAN", "starting_structure": "a guess, made by putting other elements into another crystal's structure, and relaxing or resizing it with learned potentials", "slab": {"atoms": 30, "thickness_A": 11.3, "surface_cell": {"a": 3.88, "b": 10.31, "gamma": 90.0}}}, "ground_state": {"method": "r²SCAN", "program": "dft", "energy_above_hull_meV_per_atom": 0, "magnetic_order": "none"}, "notes_on_the_results": {"notes": ["Those differ slightly, which adds to the error of any difference between the runs, and can by itself fail a check.", "The cut breaks 10.0 Ni–B (2.01 Å), 10.0 Sr–B (3.22 Å), 10.0 Sr–Ni (3.44 Å), 5.0 B–B (1.73 Å) and 5.0 Ni–Ni (2.44 Å) bonds per nm², for the two new faces together.", "Another cut of this face gives 1.87 J/m²."]}, "run_times": {"this_property": ["The learned potential PET-OMat, first guess at the structure, which DFT may not use (10 atoms): 10 s on 4 vCPUs (AMD EPYC).", "The learned potential PET-OMat, screening and relaxations of candidate slabs, 3 runs (at most 112 atoms): from 88 s (1 face) to 7.8 min (12 faces) on 16 vCPUs, summing to 12 min.", "r²SCAN relaxation in a fixed cell, 4 runs (cell with vacuum): from 26 s (30 atoms, 40 k-points, 5 steps) to 2.2 min (30 atoms, 40 k-points, 6 steps) on 16 vCPUs, summing to 4.3 min.", "r²SCAN single point (40 atoms, 108 k-points, cell with vacuum): 3.9 min on 16 vCPUs (Intel Xeon).", "r²SCAN single point, 6 runs: from 27 s (10 atoms, 1,512 k-points) to 2.3 min (30 atoms, 84 k-points, cell with vacuum) on 16 vCPUs, summing to 5.8 min.", "Together these used 7.0 vCPU-hours.", "These runs were for 4 cuts of its faces together."]}}